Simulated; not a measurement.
{"formula": "MnCr2S4", "space_group": "Fd-3m", "property": "relaxed structure and ground state", "method": {"name": "PBE+U (U = 3.9 eV on Mn and 2.8 eV on Cr)", "program": "dft", "in_general": "The crystal is relaxed with density functional theory in a plane-wave PAW code, using PBE+U, with spin. That is PBE, a GGA functional, with Dudarev's U of 2.4 eV on V, 2.8 eV on Cr, 3.9 eV on Mn, 3.5 eV on Fe, 3.32 eV on Co, 6.2 eV on Ni, 4.38 eV on Mo and 6.2 eV on W. DFT starts from a learned potential's guess (PET-MAD or PET-OMat) where that lies near the starting structure, and from the starting structure too where the guess goes far. A few collinear magnetic orders are tried wherever a moment survives, and the relaxation keeps the starting symmetry unless such an order, or an order of the orbitals, lowers it. All this is at 0 K, for perfectly ordered crystals, without zero-point energy, spin–orbit coupling or long-range dispersion forces. Each U acts on the metal's d orbitals, made orthogonal to its neighbours' orbitals. The values are those that Wang et al. use (2021, Sci. Rep. 11, 15496), but we refitted V's, Cr's and Fe's to measured enthalpies, since theirs act on other orbitals and are too strong on these. With a U the d electrons can settle in several states. So where a magnetic ion's electrons have a choice of orbitals, or a magnet has little or no gap, the DFT code searches for the lowest state within the cell. Where its orbitals have less symmetry than the crystal, the atoms are free to follow.", "caveats": ["The U was chosen for oxides and halides. In our tests with r²SCAN and its own U on 17 magnetic insulators of Cr to Ni with S, Se or Te, the gaps missed the measured ones by 0.6 eV on average with that U, and by 0.7 without. Those of Cr and Mn stayed too narrow, and those of FePS₃, La₂Co₂O₃Se₂ and NiS₂ became about 1 eV too wide. It also gave gaps of about 1.5 eV to NiS, which is probably a metal (Panda et al., arXiv:1311.7443), and to FeS as it relaxed from NiS's structure, though its real form has 0.04 (quoted by Ricci and Bousquet, arXiv:1511.01327).", "The reference energies of O₂, F₂, Cl₂ and each metal with a U, and most values of U, were fitted to measured formation enthalpies, which may have included this crystal's."]}, "notes": ["The U was chosen for oxides and halides. In our tests with r²SCAN and its own U on 17 magnetic insulators of Cr to Ni with S, Se or Te, the gaps missed the measured ones by 0.6 eV on average with that U, and by 0.7 without. Those of Cr and Mn stayed too narrow, and those of FePS₃, La₂Co₂O₃Se₂ and NiS₂ became about 1 eV too wide. It also gave gaps of about 1.5 eV to NiS, which is probably a metal (Panda et al., arXiv:1311.7443), and to FeS as it relaxed from NiS's structure, though its real form has 0.04 (quoted by Ricci and Bousquet, arXiv:1511.01327)."], "caution": "Some of these results are doubtful; see the notes after them.", "structure": {"origin_choice": 2, "cell": {"a": 10.272}, "sites": [["Mn", "8a", 0.125, 0.125, 0.125], ["Cr", "16d", 0.5, 0.5, 0.5], ["S", "32e", 0.2623, 0.2623, 0.2623]], "relaxed_in": "PBE+U (U = 3.9 eV on Mn and 2.8 eV on Cr)", "starting_structure": "a measured one from the Crystallography Open Database", "before_relaxation": {"space_group": "Fd-3m", "origin_choice": 2, "cell": {"a": 10.11}, "sites": [["Mn", "8a", 0.125, 0.125, 0.125], ["Cr", "16d", 0.5, 0.5, 0.5], ["S", "32e", 0.2613, 0.2613, 0.2613]]}}, "values": {"volume_Å3_per_atom": 19.35, "density_g_per_cm3": 3.52, "formation_energy_eV_per_atom": -0.885, "band_gap_eV": 0.86, "least_direct_gap_eV": 1.27, "magnetic_order": "ferromagnetic", "net_spin_moment_μB_per_formula_unit": 11.0, "largest_atomic_spin_moment_μB": 4.31}, "measured": ["Measured at an unlisted temperature: a = 10.110 Å (Raccah et al., Journal of Applied Physics, 1966; COD 9012044). The relaxed volume is 4.9% larger. In the measured cell, the relaxed fractional coordinates put every atom within 0.02 Å of its measured place."], "notes_on_the_results": {"notes": ["Relaxed MnCr₂S₄: space group Fd-3m, 14 atoms in the primitive cell, 19.35 Å³ per atom, 3.52 g/cm³", "Neighbours: Mn has 4 S at 2.44 Å [MnS₄ tetrahedron]. Cr has 6 S at 2.45 Å [CrS₆ octahedron, angles 84 to 96°]. S has 1 Mn at 2.44 Å and 3 Cr at 2.45 Å. The shortest Cr–Cr distance is 3.63 Å.", "Formation energy: −0.885 eV per atom, from Mn's fitted energy, Cr's fitted energy and orthorhombic S₈ (space group Fddd).", "Magnetism: ferromagnetic, with a net moment of 11.00 μB per formula unit (μ₀M = 0.946 T). The moments within atomic spheres, whose radii are about 0.4 of each atom's shortest bond and so grow with it, are Mn 4.31, Cr 3.01, S −0.14 μB.", "This is the lowest state found from seven collinear starts. On the structure relaxed from parallel spins, rougher runs with fewer k-points give the states these energies in meV per Mn or Cr atom, by the share of pairs that are opposed: parallel, 0; none of Cr–Cr at 3.63 Å and half of Cr–Mn at 4.26 Å, +18.5; half of Cr–Cr at 3.63 Å and 1/4 of Cr–Mn at 4.26 Å, +35; Cr opposed to Mn (none of Cr–Cr at 3.63 Å and all of Cr–Mn at 4.26 Å), +42. With each relaxed and with the full k-points, the best other state lies 17.8 meV per Mn or Cr atom higher. The gap depends on that small lead: on the k-points of the final runs in PBE+U, the opposed order at +17.8 meV per Mn or Cr atom has a gap about 0.4 eV wider than this one's. The list leaves out further states, from +40 up.", "Occupations of the d shells' natural orbitals, out of 1 for each spin, with U = 2.8 eV on Cr and 3.9 eV on Mn: Mn, majority 0.99 × 5 and minority 0.08 × 3, 0.03 × 2; Cr, majority 0.99 × 3, 0.52 × 2 and minority 0.24 × 2, 0.05 × 3.", "Band gap (PBE+U): 0.86 eV, indirect, from Γ to a point near k = (0.89, 0, 0). Both edges belong to the majority spin. The least direct gap within one spin is 1.27 eV, at a point near k = (0.72, 0, 0). Here k is in the reciprocal axes of the conventional cell.", "The formation energy rests on energies that were fitted to oxides and halides. In our tests in r²SCAN+U such fitted energies missed the enthalpies of 11 chalcogenides and nitrides of Ti, Cr, Mn, Ce and uranium by 0.05 eV per atom on average, though none was a chalcogenide of Cr or Ce. Several other such compounds missed by 0.25 to 0.8, and crystals like those get no formation energy here."], "on_the_method": {"caveats": ["The formation energy rests on energies that were fitted to oxides and halides. In our tests in r²SCAN+U such fitted energies missed the enthalpies of 11 chalcogenides and nitrides of Ti, Cr, Mn, Ce and uranium by 0.05 eV per atom on average, though none was a chalcogenide of Cr or Ce."]}}, "run_times": {"this_calculation": ["PBE+U single point, 10 runs (14 atoms, spin-polarised): from 5 s to 16 s (both of those: 4×4×4 k-mesh, light settings) on 4 vCPUs (AMD EPYC), summing to 89 s.", "PBE+U single point (28 atoms, 32 k-points, spin-polarised, light settings): 14 s on 16 vCPUs (AMD EPYC).", "PBE+U relaxation, 2 runs (14 atoms, 4×4×4 k-mesh, spin-polarised, 5 steps): 10 to 12 s each on 4 vCPUs (AMD EPYC).", "PBE+U single point with band energies, 3 runs (14 atoms, 5×5×5 k-mesh, spin-polarised): from 8 s (bands at 7 k-points) to 13 s (bands at 33 k-points) on 4 vCPUs (AMD EPYC), summing to 30 s.", "Together these used 13 vCPU-minutes."]}}